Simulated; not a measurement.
{"step": "AlF2* → AlF* + F*", "face": "γ-TiAl(110)", "about": "Part of a network of reactions for the thermal atomic layer deposition of TiAl on itself. The slab was cut from the crystal at rev-vdW-DF2's lattice (a = 2.808, c = 4.064 Å), and is 8.4 Å thick, with its lowest 57% of atoms held and Al outermost. Its indices are those of the usual four-atom cell, whose a is √2 times that one. In rev-vdW-DF2 it had the lowest surface energy, by only 1 to 3%, of 8 endings of 5 low-index faces that aren't polar, each in its smallest cell, at chemical potentials midway between those of the film's equilibria with its two neighbouring solids. In rev-vdW-DF2's tests of this slab with Cl, CO and an adatom, a finer k-mesh than the energies' moved an energy of adsorption by up to 0.02 eV (1.3%), a wider cell (where the site was the same) by 0.02 eV (1.4%), and more held layers by 0.09 eV (6.0%), where the percentages are of those energies' mean size. The film is taken to be this form of the crystal, though it may grow in another, or be amorphous. The clean slab has no moment in rev-vdW-DF2, but r²SCAN+rVV10 has a magnetic state that is 5 meV an atom lower, which isn't used.", "method": "Plane-wave PAW DFT in our DFT code. rev-vdW-DF2 made the structures and vibrations, from starts that learned potentials proposed, and r²SCAN+rVV10, optB88-vdW and RPBE are single points on those structures. optB88-vdW is close kin to rev-vdW-DF2, so their agreement shows little, and RPBE has no dispersion, so it binds large fragments too weakly. A star marks what is adsorbed. Each fragment is alone in its cell on a clean face, where a film that grows is crowded and rough. Energies are electronic, with no zero-point energy unless they say so. The slab is Al48Ti36, with its lowest 48 atoms held, in a cell of 1.37 nm² by 25 Å, with a dipole correction. Its k-mesh is 2×2 shifted for structures and 3×3 for energies, which are extrapolated from a Gaussian smearing of 0.2 eV. Each energy had a search for lower electronic states. rev-vdW-DF2's also tested for a magnet, and the other methods have spin only where it found one. Wavenumbers are with the slab held still, so by the reduced mass the stretch of a bond to one of its atoms is too low, by up to about half where that atom is much the lighter. Reactants and products are each at their lowest found, and apart, from runs that aren't among those timed here. Atoms count as bonded within 1.22 times the sum of their covalent radii plus 0.1 Å, and hollows of different stacking aren't told apart.", "search": "The learned potential PET-MAD began 18 scans and 40 guesses with the bonds half made, and refined the lowest, which it also tried at 24 other places. Another learned potential climbed from 32 copies of the lowest tops. DFT tried 4 of the lowest paths, and a lower one may exist. Moves between sites and conformers are taken to be faster than the step. One calculator jumped between all these structures, which is the likely cause of any warning on its trajectory's energy.", "known_errors": ["Against 15 barriers of small molecules on Ru, Rh, Ir and NiAl, derived from measurements (three are those of functionals that match molecular beams, one of them RPBE), the mean absolute error was 0.41 eV (46% of the mean size) in rev-vdW-DF2, 0.50 (55%) in r²SCAN+rVV10, 0.35 (39%) in optB88-vdW and 0.16 (18%) in RPBE. On average rev-vdW-DF2 put the 7 from the gas 0.56 eV (77%) too low, the 5 splittings on the surface 0.29 eV (31%) too low and the 3 recombinations 0.28 eV (22%) too high. In rev-vdW-DF2, 29 differences between them of over 0.2 eV (0.87 on average) were 58% off, and 86% had the right sign. So rev-vdW-DF2 missed our pass mark (0.2 eV and 25%, with differences under 50% off and 85% right in sign). RPBE met it. Trends between faces are barely tested. No measured case had a halogen, a precursor or a large ligand, or was on Mo or a silicide.", "In all 26 whole reactions that were checked against tabulated enthalpies (of metal halides, carbonyls and RuO₄), all four methods put the way from the gaseous precursor to the film too far uphill, by a mean 1.6 to 1.9 eV a molecule (47% to 57% of the mean size). Their spread doesn't show this error, and how it's shared among the steps is unknown.", "A random 162 steps were searched again on PET-MAD alone, about three times as hard and from another seed. In rev-vdW-DF2 its top was over 0.1 eV lower (about 14% of a typical barrier) in 24, and that much higher in 11. Only 10 of the lower ones were converged saddles that lead to the products, and those were at most 0.5 eV lower.", "As a test of the program alone, VASP made r²SCAN+rVV10 single points on the same structures for 1099 steps of smaller fragments without spin. Its barriers differed from our DFT code's by a mean 0.004 eV (0.6% of their mean size), and by at most 0.03."], "outcome": "The top is a saddle that was converged on DFT's forces, with a negative curvature along its mode. DFT relaxations from its two sides gave the structures before and after it. Those could stop at 0.05 eV/Å, so either may be a shelf and no true minimum.", "top_above_the_reactants_eV": {"rev-vdW-DF2": 0.61, "r²SCAN+rVV10": 0.72, "optB88-vdW": 0.62, "RPBE": 0.58, "range": "0.14 eV, 22% of their mean size (0.11 eV without RPBE)"}, "reaction_energy_eV": {"rev-vdW-DF2": 0.42, "r²SCAN+rVV10": 0.5, "optB88-vdW": 0.43, "RPBE": 0.46, "range": "0.08 eV, 18% of their mean size (0.08 eV without RPBE)", "signs": "agree"}, "rates": {"about": "By transition-state theory, at kT/h over the highest in free energy of the top and the two sides, with no tunnelling, diffusion or count of equivalent paths. Where two fragments meet, a constant is per site, and is to be multiplied by both coverages. The adsorbate's atoms vibrate harmonically on a rigid slab, with imaginary modes and those under 50 cm⁻¹ raised to that, which understates the entropy of what is loosely bound.", "°C": [200, 300, 400], "forward": {"rev-vdW-DF2_zero_point_change_to_the_top_eV": -0.02, "rev-vdW-DF2_prefactor_over_the_top_at_300_°C_per_s": "1.1e+13", "log10_rate_constant_per_s": {"rev-vdW-DF2": [6.7, 7.8, 8.6], "r²SCAN+rVV10": [5.5, 6.9, 7.8], "optB88-vdW": [6.6, 7.8, 8.6], "RPBE": [7.0, 8.1, 8.8], "range": [1.5, 1.2, 1.0], "range_without_RPBE": [1.2, 0.9, 0.8]}}, "backward": {"rev-vdW-DF2_zero_point_change_to_the_top_eV": -0.01, "rev-vdW-DF2_prefactor_over_the_top_at_300_°C_per_s": "4.6e+12", "log10_rate_constant_per_s": {"rev-vdW-DF2": [10.6, 11.0, 11.3], "r²SCAN+rVV10": [10.3, 10.7, 11.0], "optB88-vdW": [10.7, 11.1, 11.3], "RPBE": [11.3, 11.6, 11.8], "range": [1.0, 0.9, 0.8], "range_without_RPBE": [0.4, 0.4, 0.3]}}}, "in_rev-vdW-DF2": {"apart": {"AlF2*": "Al to 4 Al and 1 Ti; F to 1 Al", "AlF*": "Al to 4 Al and 1 Ti", "F*": "F to 2 Al"}, "along_the_path": {"before": {"eV_against_the_top_on_the_structures_mesh": -0.6, "parting_Al1–F2_Å": 1.85, "bonded": "Al to 4 Al and 1 Ti; F to 1 Al"}, "top": {"eV_against_the_top_on_the_structures_mesh": 0.0, "parting_Al1–F2_Å": 3.34, "bonded": "Al to 4 Al and 1 Ti; F to 1 Al"}, "after": {"eV_against_the_top_on_the_structures_mesh": -0.18, "parting_Al1–F2_Å": 3.76, "bonded": "Al to 4 Al and 1 Ti; F to 2 Al"}}, "at_the_top": {"bonds_to_the_slab_Å": {"Al1–Ti(s)": [2.54], "Al1–Al(s)": [2.73, 2.77, 2.95, 2.98], "F2–Al(s)": [1.74]}, "own_bonds_Å": {"Al1–F3": 1.67}, "bader_charge_e": -1.21, "bader_charges_e": {"Al1": 0.6, "F2": -0.93, "F3": -0.88}, "work_function_eV": {"clean": 4.29, "with_it": 4.85}, "d_band_centre_of_the_bonded_atoms_when_clean_eV": 1.13, "largest_move_of_a_slab_atom_Å": 0.21, "wavenumbers_cm-1": "104i 56 84 96 134 203 209 490 801", "structure_Å": "Al1 0.00 0.00 1.21; F2 2.09 2.57 1.62; F3 -0.03 -0.11 2.87; Ti(s) 0.08 0.32 -1.31; Al(s) -2.18 -1.09 -0.02; Al(s) 2.23 -1.11 -0.02; Al(s) -2.08 1.70 -0.01; Al(s) 2.21 1.69 0.13"}}, "run_times": ["a search for a fragment's poses with the learned potential PET-MAD (87 atoms): 486 s on 16 vCPUs (Intel Xeon).", "a search for a step's saddles with the learned potential PET-MAD (87 atoms): 872 s on 16 vCPUs (Intel Xeon).", "rev-vdW-DF2 search for a saddle and its ends in our DFT code, with the learned potential PET-MAD choosing the steps, 2 runs (87 atoms): 315 to 660 s each on 16 vCPUs (AMD EPYC).", "rev-vdW-DF2 relaxation of a slab in our DFT code (84 atoms): 24 s on 16 vCPUs (AMD EPYC).", "rev-vdW-DF2 single point on a slab in our DFT code, with a search for lower electronic states, 3 runs (84 to 87 atoms): 22 to 267 s each on 16 vCPUs (AMD EPYC).", "r²SCAN+rVV10 single point on a slab in our DFT code, with a search for lower electronic states, 2 runs (84 to 87 atoms): 85 to 115 s each on 16 vCPUs (AMD EPYC).", "optB88-vdW single point on a slab in our DFT code, with a search for lower electronic states, 2 runs (84 to 87 atoms): 35 s each on 16 vCPUs (AMD EPYC).", "RPBE single point on a slab in our DFT code, with a search for lower electronic states, 2 runs (84 to 87 atoms): 26 s each on 16 vCPUs (AMD EPYC).", "searches for saddles and their ends with a learned potential, and not DFT (87 atoms): 20 s on one shared H100.", "rev-vdW-DF2 force constants of an adsorbate by finite differences in our DFT code (87 atoms): 180 s on 16 vCPUs (AMD EPYC)."]}